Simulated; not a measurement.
{"formula": "Ca2Ta2O7", "space_group": "C2/m", "property": "point defect", "of": {"defect": "La on Ca's site"}, "method": {"name": "HSE06 supercell at one k-point, with the atoms held where r²SCAN left them after a search in PBEsol, and corrected for its size", "program": "VASP 6.6.1, with our DFT code for the band gap and the permittivities, and pydefect 0.10.1 for the correction"}, "notes": ["Charges from +1 to −1 were calculated, in a supercell of 66 atoms whose images lie 9.7 Å apart. There, at one mean-value k-point, away from Γ, VASP relaxed eleven defect structures with PBEsol, and then, with r²SCAN, the best at each charge that the defect held. A relaxation stops, often at its first step in the second functional, once it is predicted to gain under 4 meV more in the first or 8 meV in the second, and that gain is counted. One that runs out of steps may have up to 50 meV left. The size correction (after Kumagai and Oba) uses a static permittivity of 6.7 to 14.2 by axis.", "Where La has a partly filled d or f shell, its levels are less sure, since its structures and spins come from semilocal functionals, and a hybrid too can misplace such a shell.", "This La has its usual valence at a charge of +1, so at −1 the last electrons may be trapped on the host's atoms beside it. Only the nearest neighbours are listed, so longer bonds may be left out.", "In such a compound of Ta, HSE06's gap may be too wide as well as too narrow, and the levels' depths err with it.", "The remaining notes are on the crystal's structure and ground state.", "In a wide-gap oxide of Ti, V, Nb, Ta, Mo or W, the gap in r²SCAN is typically 0 to 15% below the measured edge of absorption, by our tests."], "caution": "The crystal's structure or ground state is in some doubt; see the notes after the results.", "values": {"host_band_gap_eV": 6.25, "stable_charges": [1, -1], "further_charges_may_be_stable": true, "transition_levels": [{"charges": "+1/-1", "above_valence_band_eV": 5.5, "below_conduction_band_eV": 0.75}]}, "structure": {"cell": {"a": 6.709, "b": 9.698, "c": 5.514, "beta": 100.68}, "sites": [["Ca", "4g", 0, 0.3122, 0], ["Ta", "4i", 0.255, 0, 0.3906], ["O", "2c", 0, 0, 0.5], ["O", "4i", 0.4345, 0, 0.707], ["O", "8j", 0.2265, 0.1588, 0.2055]], "relaxed_in": "r²SCAN", "starting_structure": "a calculated one from the Alexandria database"}, "ground_state": {"method": "r²SCAN", "program": "our DFT code", "energy_above_hull_meV_per_atom": 58, "magnetic_order": "none"}, "notes_on_the_results": {"notes": ["VASP then ran HSE06 on four of the defect's structures and on the perfect cell, with the atoms held. Those are the states that were stable in r²SCAN or might become so, with any other spin that lay lowest in PBEsol but that neither of the two could hold, and the hybrid hasn't tested any other charge. The valence-band top is the perfect cell's highest level, moved by r²SCAN's step from its k-point to the true top, and the gap of 6.2 eV is HSE06's by our DFT code. These values leave out spin–orbit coupling, which narrows the ground state's gap by 0.05 eV.", "As the Fermi level rises through the gap, the defect's charge goes from +1 to −1. (+1/−1) lies 5.50 eV above the valence-band top and 0.75 eV below the conduction-band bottom. It takes more than one electron at once, but there the charge 0 lies 0.07 eV higher, so near that a negative U isn't shown.", "Counting from the valence-band top, the study from r²SCAN's energies, in the same gap, has (+1/0) at 5.05 eV; (0/−1) unsettled at 5.78 eV. That study's energy at a charge of 0 isn't plain r²SCAN's, whose self-interaction tends to spread a carrier. The trapped electron's energy is taken from its orbital, as calculated in the same structure without that carrier.", "At a charge of +1, it has 6 O at 2.30 to 2.44 Å, where Ca had 6 O at 2.27 to 2.42 Å. At a charge of −1, it has 6 O at 2.25 to 2.53 Å, where Ca had 6 O at 2.27 to 2.42 Å.", "With self-interaction taken out, the study in r²SCAN traps an electron 1.20 eV from the conduction-band bottom, at a charge of 0. Methods can differ by half an eV or more on such a carrier, even on one structure.", "The remaining notes are on the crystal's structure and ground state.", "The crystal lies 58 meV per atom above another structure of this formula, one built by analogy with a form of Ca₂Nb₂O₇, in space group P2_1.", "Another structure of this formula, a measured one (COD 1001177) in space group Fd-3m, lies 42 meV per atom below the crystal."], "on_the_method": {"known_error": "Twenty donors' levels were 0.13 eV from measured ones on average, but the eight deeper than 0.1 eV were 0.3 off and the worst 1.2."}}, "run_times": {"this_property": ["Our DFT code, r²SCAN single point (11 atoms, 60 k-points): 6 s on 4 vCPUs (AMD EPYC).", "Our DFT code, HSE06 single point with band energies (11 atoms, 30 k-points, bands at 7 k-points): 57 s on 16 vCPUs (AMD EPYC).", "Our DFT code, r²SCAN single point with band energies (11 atoms, 135 k-points, bands at 4 k-points): 7 s on 4 vCPUs (AMD EPYC).", "Our DFT code, r²SCAN DFPT Γ-point phonons, permittivity and Born charges with their ground state (11 atoms, 60 k-points, further k-points of its own for the field's response): 20 s on 16 vCPUs (AMD EPYC).", "pydefect, finite-size charge corrections, 20 runs: 2 to 4 s each on 4 vCPUs, summing to 53 s.", "Its runs, timed or not, include those on the perfect crystal, and the semilocal search for the defect's structures."]}}